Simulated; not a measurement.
{"formula": "Sc6FeSn2", "space_group": "P-62m", "property": "relaxed structure and formation energy", "method": {"name": "r²SCAN", "program": "dft", "known_error": "On magnetic metals in our tests, it missed measured formation enthalpies by 0.08 eV per atom and volumes by 2% on average. Its competing phases and elements may have used any of our builds. Put on one zero, their energies agreed within 0.13 meV per atom in nine of ten, but about one magnetic run in fifty ended in another state."}, "notes": ["A learned potential took the relaxation's first steps, and DFT finished it. No distortion of lower symmetry was looked for, except any that an order of spins or orbitals brings, so the crystal may be unstable against one.", "The values with spin–orbit coupling rest on a further run, with no atom moved and the spins started along c. All the others leave it out.", "The hull is built from a list of measured and predicted phases of these elements, in the same method. Most of those were relaxed by a learned potential and then loosely by DFT, which in a few left the potential's cell as it was.", "In our tests the cohesive energies of 22 transition metals missed by 0.4 eV per atom on average, and a compound carries its elements' errors in proportion.", "The states at the Fermi level are averaged over about 0.1 eV.", "A label such as Sc1 counts that element's sites, in the structure's order.", "The formation energy is relative to hcp Sc (ferromagnetic in r²SCAN, unlike the real metal; the moments lower that metal by about 40 meV per Sc atom), ferromagnetic bcc Fe and grey Sn.", "Our list of phases has no other structure of this formula, so none was compared.", "r²SCAN puts the magnetic metals Cr, Fe and Co too low in energy beside many of their compounds, so one that has been made can seem unstable, most of all where that element is among its competing phases. In our tests, the formation energies of CoSb, Co₂P, Zr₂Co, HfCo₂, FeGe, FeSi and Cr₃Si lay about 0.1 to 0.2 eV per atom above measured ones, but those of Pt's alloys with Cr or Fe (CrPt₃, FePt, FePt₃ and Fe₃Pt) lay about as far below. r²SCAN puts grey tin, the reference for Sn, about 0.1 eV per atom too far below white tin, the metal (against the real difference in Mehl et al., arXiv:2010.07168). So a metal's formation energy can be about 0.1 eV too high for each Sn atom, as our fit to measured intermetallics also finds, with a wide scatter. That changes its energy above the hull only where elemental Sn is a competing phase.", "r²SCAN can give a metal moments that are too large, or that the real one lacks, and can choose the wrong order."], "structure": {"cell": {"a": 7.663, "c": 3.986}, "sites": [["Sc", "3f", 0.4015, 0, 0], ["Sc", "3g", 0.7638, 0, 0.5], ["Fe", "1a", 0, 0, 0], ["Sn", "2d", "1/3", "2/3", 0.5]], "relaxed_in": "r²SCAN", "before_relaxation": {"source": "a calculated one from the Alexandria database", "space_group": "P-62m", "cell": {"a": 7.855, "c": 3.724}, "sites": [["Sc", "3f", 0.3853, 0, 0], ["Sc", "3g", 0.766, 0, 0.5], ["Fe", "1a", 0, 0, 0], ["Sn", "2d", "1/3", "2/3", 0.5]]}}, "values": {"formation_energy_eV_per_atom": -0.445, "energy_above_hull_meV_per_atom": 34, "cohesive_energy_eV_per_atom": 4.37, "band_gap_eV": 0.0, "states_at_fermi_level_per_eV_per_atom": 0.28, "unenhanced_sommerfeld_coefficient_mJ_per_K2_per_mol_of_atoms": 0.66, "density_g_per_cm3": 4.61, "volume_Å3_per_atom": 22.52, "magnetic_order": "ferrimagnetic", "kind_of_order_is_decided_in_this_method": true, "net_moment_μB_per_formula_unit": 1.12, "formation_energy_with_spin_orbit_eV_per_atom": -0.446, "band_gap_with_spin_orbit_eV": 0.0, "states_at_fermi_level_with_spin_orbit_per_eV_per_atom": 0.28, "dimensions_of_bonding": 3, "is_polar": false, "nearest_neighbours_Å": {"Sc–Fe": 2.69, "Sc–Sn": 3.0}, "neighbours": {"Sc1": "4 Sn at 3.07 Å, 1 Fe at 3.08 Å and 6 Sc (4 at 3.34 and 2 at 3.42 Å)", "Sc2": "2 Fe at 2.69 Å (96° apart), 2 Sn at 3.00 Å and 8 Sc (2 at 3.13, 4 at 3.34 and 2 at 3.42 Å)", "Fe": "9 Sc (6 at 2.69 and 3 at 3.08 Å) [tricapped trigonal prism]", "Sn": "9 Sc (3 at 3.00 and 6 at 3.07 Å)"}, "shortest_distances_of_other_pairs_Å": {"Fe–Fe": 3.99, "Sn–Sn": 3.99}, "lowest_mixture_of_other_formulas": [{"formula": "Sc3Sn", "space_group": "P6_3/mmc", "share_of_atoms": 0.722, "formation_energy_eV_per_atom": -0.509, "structure_is_from": "the Materials Project"}, {"formula": "ScFe2", "space_group": "Fd-3m", "share_of_atoms": 0.167, "formation_energy_eV_per_atom": -0.164, "structure_is_from": "the Materials Project"}, {"formula": "Sc5Sn3", "space_group": "P6_3/mcm", "share_of_atoms": 0.111, "formation_energy_eV_per_atom": -0.753, "structure_is_from": "the Materials Project"}], "energy_above_that_mixture_meV_per_atom": 34}, "notes_on_the_results": {"notes": ["Its electrons could fill whole bands, but these overlap the next by at least 0.76 eV."]}, "run_times": {"relaxation_and_ground_state": ["The learned potential PET-OMat, first guess at the structure, which DFT may not use (9 atoms): 12 s on 4 vCPUs (AMD EPYC).", "r²SCAN single point, 5 runs (9 atoms): from 14 s (250 k-points, light settings) to 49 s (480 k-points, spin-polarised, light settings) on 4 vCPUs (AMD EPYC), summing to 2.3 min.", "r²SCAN single point, 7 runs (spin-polarised): from 18 s (18 atoms, 5×5×5 k-mesh, light settings) to 2.4 min (36 atoms, 112 k-points) on 16 vCPUs (AMD EPYC), summing to 6.5 min.", "r²SCAN relaxation, 4 runs (spin-polarised): from 15 s (9 atoms, 250 k-points, 2 steps) to 87 s (36 atoms, 56 k-points, 4 steps) on 16 vCPUs (AMD EPYC), summing to 2.9 min.", "r²SCAN single point (9 atoms, 250 k-points, spin-polarised, light settings): 1.9 min on 4 vCPUs (AMD EPYC).", "r²SCAN single point with band energies (9 atoms, 637 k-points, bands at 128 k-points, spin-polarised): 29 s on 16 vCPUs (AMD EPYC).", "r²SCAN single point with density of states (9 atoms, 128 k-points, 1,024-point k-mesh for the density of states, spin-polarised): 12 s on 16 vCPUs (AMD EPYC).", "r²SCAN+SOC single point with density of states (9 atoms, 128 k-points, 1,024-point k-mesh for the density of states): 49 s on 16 vCPUs (AMD EPYC).", "Together these used 3.2 vCPU-hours."]}}